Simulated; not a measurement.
{"formula": "Pt2O2F3", "space_group": "C2/c", "property": "relaxed structure and formation energy", "method": {"name": "r²SCAN", "program": "our DFT code", "known_error": "On oxides and halides in our tests, it missed measured formation enthalpies by 0.07 eV per atom and volumes by 1% on average. Its competing phases and elements may have used any of our builds. Put on one zero, their energies agreed within 0.13 meV per atom in nine of ten, but about one magnetic run in fifty ended in another state."}, "notes": ["A learned potential took the relaxation's first steps, and DFT finished it. No distortion of lower symmetry was looked for, except any that an order of spins or orbitals brings, so the crystal may be unstable against one.", "The values with spin–orbit coupling rest on a further run, with no atom moved and the spins started along c. All the others leave it out. In our tests on six compounds, our DFT code and VASP differed by 0.01 eV per atom on average in the coupling's effect on the formation energy.", "The hull is built from a list of measured and predicted phases of these elements, in the same method. Most of those were relaxed by a learned potential and then loosely by DFT, which in a few left the potential's cell as it was.", "In our tests the cohesive energies of 22 transition metals missed by 0.4 eV per atom on average, and a compound carries its elements' errors in proportion.", "The states at the Fermi level are averaged over about 0.1 eV.", "A label such as F1 counts that element's sites, in the structure's order.", "The formation energy is relative to fcc Pt, O₂ molecules and F₂ molecules.", "Our list of phases has no other structure of this formula, so none was compared.", "Without a U, r²SCAN can turn an insulating oxide or halide with moments into a metal.", "r²SCAN can give a metal moments that are too large, or that the real one lacks, and can choose the wrong order."], "structure": {"cell": {"a": 12.85, "b": 4.646, "c": 5.589, "beta": 98.97}, "sites": [["Pt", "8f", 0.1501, 0.2398, 0.294], ["O", "8f", 0.2005, 0.1054, 0.6356], ["F", "4e", 0, 0.0679, 0.25], ["F", "8f", 0.0964, 0.4098, 0.9568]], "relaxed_in": "r²SCAN", "before_relaxation": {"source": "a guess, made by putting other elements into another crystal's structure, and relaxing or resizing it with learned potentials", "space_group": "C2/c", "cell": {"a": 12.813, "b": 4.666, "c": 5.606, "beta": 101.21}, "sites": [["Pt", "8f", 0.1508, 0.2413, 0.2927], ["O", "8f", 0.1979, 0.1145, 0.6406], ["F", "4e", 0, 0.072, 0.25], ["F", "8f", 0.0976, 0.4088, 0.9547]]}}, "values": {"formation_energy_eV_per_atom": -1.022, "energy_above_hull_meV_per_atom": 27, "cohesive_energy_eV_per_atom": 3.83, "band_gap_eV": 0.0, "states_at_fermi_level_per_eV_per_atom": 0.2, "unenhanced_sommerfeld_coefficient_mJ_per_K2_per_mol_of_atoms": 0.48, "density_g_per_cm3": 9.66, "volume_Å3_per_atom": 11.77, "magnetic_order": "antiferromagnetic", "kind_of_order_is_decided_in_this_method": true, "net_moment_μB_per_formula_unit": 0.0, "formation_energy_with_spin_orbit_eV_per_atom": -1.04, "band_gap_with_spin_orbit_eV": 0.0, "states_at_fermi_level_with_spin_orbit_per_eV_per_atom": 0.22, "dimensions_of_bonding": 3, "is_polar": false, "nearest_neighbours_Å": {"Pt–O": 1.99, "Pt–F": 2.04}, "neighbours": {"Pt": "3 O (1 at 1.99, 1 at 2.02 and 1 at 2.03 Å) and 3 F (1 at 2.04, 1 at 2.06 and 1 at 2.07 Å) [PtO₃F₃ octahedron, angles 77 to 102°]", "O": "3 Pt (1 at 1.99, 1 at 2.02 and 1 at 2.03 Å)", "F1": "2 Pt at 2.07 Å (135° apart)", "F2": "2 Pt at 2.04 and 2.06 Å (129° apart)"}, "shortest_distances_of_other_pairs_Å": {"Pt–Pt": 3.17}, "lowest_mixture_of_other_formulas": [{"formula": "PtF4", "space_group": "Fdd2", "share_of_atoms": 0.536, "formation_energy_eV_per_atom": -1.44, "structure_is_from": "the Materials Project"}, {"formula": "Pt3O4", "space_group": "Pm-3n", "share_of_atoms": 0.25, "formation_energy_eV_per_atom": -0.575, "structure_is_from": "the Materials Project"}, {"formula": "PtO2", "space_group": "Pnnm", "share_of_atoms": 0.214, "formation_energy_eV_per_atom": -0.625, "structure_is_from": "the Materials Project"}], "energy_above_that_mixture_meV_per_atom": 27}, "notes_on_the_results": {"notes": ["Through its 3 O and 3 F, Pt shares an edge with 1 Pt, and corners with 7 Pt (Pt–O/F–Pt 124 to 135°).", "The relaxed crystal is itself among the listed phases, one built by analogy with a form of Nb₂O₂F₃.", "It has no gap, as the valence and conduction bands overlap, by at least 0.31 eV.", "With spin–orbit coupling it has no gap, as the valence and conduction bands overlap by at least 0.34 eV. Without it there is none, as they overlap by at least 0.31 eV. The two overlaps come from different k-points, so a change in them needn't all be the coupling's."]}, "run_times": {"relaxation_and_ground_state": ["The learned potential PET-MAD, first guess at the structure, which DFT may not use (14 atoms): 14 s on 4 vCPUs (AMD EPYC).", "Our DFT code, r²SCAN single point, 5 runs (14 atoms): from 9 s (120 k-points, light settings) to 70 s (120 k-points, spin-polarised, light settings) on 4 vCPUs (AMD EPYC), summing to 2.9 min.", "Our DFT code, r²SCAN single point, 8 runs (spin-polarised): from 8 s (28 atoms, 60 k-points, light settings) to 31 s (28 atoms, 288 k-points) on 16 vCPUs (AMD EPYC), summing to 2.0 min.", "Our DFT code, r²SCAN relaxation, 2 runs (spin-polarised): 24 s (14 atoms, 240 k-points, 9 steps) and 62 s (28 atoms, 288 k-points, 6 steps) on 16 vCPUs (AMD EPYC).", "Our DFT code, r²SCAN single point with band energies, 3 runs (28 atoms, 288 k-points, spin-polarised): from 38 s (bands at 36 k-points) to 88 s (bands at 195 k-points) on 16 vCPUs, summing to 3.3 min.", "Our DFT code, r²SCAN single point with density of states (28 atoms, 60 k-points, 480-point k-mesh for the density of states, spin-polarised): 50 s on 16 vCPUs (AMD EPYC).", "Our DFT code, r²SCAN+SOC single point with density of states (28 atoms, 60 k-points, 480-point k-mesh for the density of states): 14 min on 16 vCPUs (AMD EPYC).", "Our DFT code, r²SCAN+SOC single point with band energies (28 atoms, 60 k-points, bands at 11 k-points): 4.2 min on 16 vCPUs (AMD EPYC).", "Together these used 7.1 vCPU-hours."]}}